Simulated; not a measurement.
{"formula": "BaPbMgTe3", "space_group": "P2_1/m", "property": "orbital make-up of the electronic states", "method": {"name": "r²SCAN+rVV10, with Löwdin's projections of the states", "program": "our DFT code", "known_error": "In our tests on 61 crystals, our DFT code and VASP agreed within 0.05 eV on a centre and 1 point on a share nine times in ten, but another choice of orbitals often changes a share by 10 to 60% of itself, and typically moves a centre by 0.1 eV, or by 0.3 for an early metal's d and 0.7 for a metal's p."}, "notes": ["Our DFT code projects the states on free atoms' orbitals, made orthogonal by Löwdin's method, and our own script averages over energy, so counts and shares are approximate.", "A shell's centre is the mean energy of the middle 80% of its filled states, over all its element's atoms, and its marks are the means around their 10% and 90% points. Its count includes its share of the bonds, so a formally empty shell has one too.", "Energies are from the valence-band top, and states are counted down to −17 eV. A shell may have gaps between its marks, so its centre is a mean and needn't be a level. Weight in a distant band can pull a mark far out, and the centre too.", "The shares of the highest filled and the lowest empty state are means over any states that are degenerate with them. Those within 0.3 eV can differ, since a flatter band nearby can outweigh that state.", "The rest of the states lies in shells that aren't named, such as most elements' outer s, or in no orbital, as between the atoms. Most metals' empty p shells aren't projected on, so their neighbours' counts and shares take in part of that weight.", "The empty d shell of Ba is projected on for the shares, and not for the counts.", "The d shell of Ba is wide enough to take in part of the neighbours' states, so its weight in the filled states can be too high.", "These states are calculated without spin–orbit coupling, which would split Ba 5p, Pb 6p and Te 5p.", "The remaining notes are on the crystal's structure and ground state.", "The gap in r²SCAN+rVV10 is typically 20 to 30% too narrow, by our tests.", "With spin–orbit coupling a gap in r²SCAN+rVV10 is usually too narrow, so it needn't be nearer the real one than the gap without."], "structure": {"cell": {"a": 9.62, "b": 4.618, "c": 10.349, "beta": 103.35}, "sites": [["Ba", "2e", 0.1875, 0.25, 0.2208], ["Pb", "2e", 0.6568, 0.25, 0.1278], ["Mg", "2e", 0.0963, 0.25, 0.6075], ["Te", "2e", 0.0985, 0.25, 0.8724], ["Te", "2e", 0.5598, 0.25, 0.824], ["Te", "2e", 0.7947, 0.25, 0.4921]], "relaxed_in": "r²SCAN+rVV10", "starting_structure": "a calculated one from the Alexandria database"}, "values": {"filled_shells": {"Ba 5p": {"electrons_per_atom": 6.0, "centre_eV": -13.17, "lower_mark_eV": -13.3, "upper_mark_eV": -12.8}, "Pb 6s": {"electrons_per_atom": 2.0, "centre_eV": -7.04, "lower_mark_eV": -9.7, "upper_mark_eV": -1.5}, "Pb 6p": {"electrons_per_atom": 1.8, "centre_eV": null, "lower_mark_eV": null, "upper_mark_eV": -1.1}, "Te 5s": {"electrons_per_atom": 1.8, "centre_eV": -10.26, "lower_mark_eV": -10.9, "upper_mark_eV": -8.4}, "Te 5p": {"electrons_per_atom": 5.0, "centre_eV": -1.66, "lower_mark_eV": -3.4, "upper_mark_eV": -0.5}}, "shares_within_0.3_eV_of_the_valence_band_top_percent": {"Te 5p": 77, "Pb 6s": 12, "Ba 5d": 6, "Pb 6p": 2, "the rest": 3}, "shares_within_0.3_eV_of_the_conduction_band_bottom_percent": {"Ba 5d": 47, "Pb 6p": 8, "Te 5p": 4, "Te 5s": 3, "the rest": 37}, "shares_of_the_highest_filled_state_percent": {"Te 5p": 77, "Pb 6s": 12, "Ba 5d": 7, "Pb 6p": 2, "the rest": 2}, "shares_of_the_lowest_empty_state_percent": {"Ba 5d": 58, "Pb 6p": 3, "Te 5p": 2, "Te 5s": 1, "the rest": 36}}, "ground_state": {"method": "r²SCAN+rVV10", "program": "our DFT code", "energy_above_hull_meV_per_atom": 52, "magnetic_order": "none"}, "notes_on_the_results": {"notes": ["Part of Pb 6p lies far down, among the s bands, which pull its lower mark down to −9.7 eV, and can pull its centre too, which comes out at −2.95 eV, so neither is given as a value.", "The highest energy at which Ba 5p holds most of the states is −13.01 eV, and the next band begins 1.70 eV above that."]}, "run_times": {"this_property": ["Our DFT code, r²SCAN+rVV10 single point with density of states, 2 runs (12 atoms, 54 k-points, 432-point k-mesh for the density of states): 58 to 73 s each on 16 vCPUs (Intel Xeon).", "Of these, the runs added for the analysis of the shells (methods run: r²SCAN+rVV10) used 15 vCPU-minutes.", "Of these, the runs added for the analysis of the band edges (methods run: r²SCAN+rVV10) used 19 vCPU-minutes.", "A calculation may also rest on runs that weren't added for it."]}}